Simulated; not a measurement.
{"step": "Ru(CH3NC(CH3)NCH2)* → Ru* + CH3NC(CH3)NCH2*", "face": "Ru(10-15)", "about": "Part of a network of reactions for the thermal atomic layer deposition of Ru on itself. The slab was cut from the crystal at rev-vdW-DF2's lattice (a = 2.711, c = 4.276 Å), and is 7.2 Å thick, with its lowest 50% of atoms held. It has narrow (0001) terraces, between steps of both close-packed sorts. In rev-vdW-DF2's tests of this slab with Cl, CO and an adatom, a finer k-mesh than the energies' moved an energy of adsorption by up to 0.01 eV (0.6%), a wider cell (where the site was the same) by 0.01 eV (0.6%), and more held layers by 0.13 eV (7.0%), where the percentages are of those energies' mean size.", "method": "Plane-wave PAW DFT in our DFT code. rev-vdW-DF2 made the structures and vibrations, from starts that learned potentials proposed, and r²SCAN+rVV10, optB88-vdW and RPBE are single points on those structures. optB88-vdW is close kin to rev-vdW-DF2, so their agreement shows little, and RPBE has no dispersion, so it binds large fragments too weakly. A star marks what is adsorbed. Each fragment is alone in its cell on a clean face, where a film that grows is crowded and rough. Energies are electronic, with no zero-point energy unless they say so. The slab is Ru80, with its lowest 40 atoms held, in a cell of 1.35 nm² by 25 Å, with a dipole correction. Its k-mesh is 2×2 shifted for structures and 3×3 for energies, which are extrapolated from a Gaussian smearing of 0.2 eV. Each energy had a search for lower electronic states. rev-vdW-DF2's also tested for a magnet, and the other methods have spin only where it found one. Wavenumbers are with the slab held still, so by the reduced mass the stretch of a bond to one of its atoms is too low, by up to about half where that atom is much the lighter. Reactants and products are each at their lowest found, and apart, from runs that aren't among those timed here. Atoms count as bonded within 1.22 times the sum of their covalent radii plus 0.1 Å, and hollows of different stacking aren't told apart.", "search": "The learned potential PET-MAD began 32 scans, and refined the lowest, which it also tried at 24 other places. Another learned potential climbed from 32 copies of the lowest tops. DFT tried 2 of the lowest paths, and a lower one may exist. Moves between sites and conformers are taken to be faster than the step. One calculator jumped between all these structures, which is the likely cause of any warning on its trajectory's energy.", "known_errors": ["Against 15 barriers of small molecules on Ru, Rh, Ir and NiAl, derived from measurements (three are those of functionals that match molecular beams, one of them RPBE), the mean absolute error was 0.41 eV (46% of the mean size) in rev-vdW-DF2, 0.50 (55%) in r²SCAN+rVV10, 0.35 (39%) in optB88-vdW and 0.16 (18%) in RPBE. On average rev-vdW-DF2 put the 7 from the gas 0.56 eV (77%) too low, the 5 splittings on the surface 0.29 eV (31%) too low and the 3 recombinations 0.28 eV (22%) too high. In rev-vdW-DF2, 29 differences between them of over 0.2 eV (0.87 on average) were 58% off, and 86% had the right sign. So rev-vdW-DF2 missed our pass mark (0.2 eV and 25%, with differences under 50% off and 85% right in sign). RPBE met it. Trends between faces are barely tested. No measured case had a halogen, a precursor or a large ligand, or was on Mo or a silicide.", "In all 26 whole reactions that were checked against tabulated enthalpies (of metal halides, carbonyls and RuO₄), all four methods put the way from the gaseous precursor to the film too far uphill, by a mean 1.6 to 1.9 eV a molecule (47% to 57% of the mean size). Their spread doesn't show this error, and how it's shared among the steps is unknown.", "A random 162 steps were searched again on PET-MAD alone, about three times as hard and from another seed. In rev-vdW-DF2 its top was over 0.1 eV lower (about 14% of a typical barrier) in 24, and that much higher in 11. Only 10 of the lower ones were converged saddles that lead to the products, and those were at most 0.5 eV lower.", "As a test of the program alone, VASP made r²SCAN+rVV10 single points on the same structures for 1099 steps of smaller fragments without spin. Its barriers differed from our DFT code's by a mean 0.004 eV (0.6% of their mean size), and by at most 0.03."], "outcome": "The top is a saddle that was converged on DFT's forces, with a negative curvature along its mode. DFT relaxations from its two sides gave the structures before and after it. Those could stop at 0.05 eV/Å, so either may be a shelf and no true minimum.", "top_above_the_reactants_eV": {"rev-vdW-DF2": 0.68, "r²SCAN+rVV10": 0.64, "optB88-vdW": 0.71, "RPBE": 1.08, "range": "0.44 eV, 57% of their mean size (0.07 eV without RPBE)"}, "reaction_energy_eV": {"rev-vdW-DF2": -0.03, "r²SCAN+rVV10": -0.05, "optB88-vdW": -0.03, "RPBE": 0.15, "range": "0.20 eV, of values near zero (0.02 eV without RPBE)", "signs": "differ, but only by RPBE's"}, "rates": {"about": "By transition-state theory, at kT/h over the highest in free energy of the top and the two sides, with no tunnelling, diffusion or count of equivalent paths. Where two fragments meet, a constant is per site, and is to be multiplied by both coverages. The adsorbate's atoms vibrate harmonically on a rigid slab, with imaginary modes and those under 50 cm⁻¹ raised to that, which understates the entropy of what is loosely bound.", "°C": [200, 300, 400], "forward": {"rev-vdW-DF2_zero_point_change_to_the_top_eV": -0.05, "rev-vdW-DF2_prefactor_over_the_top_at_300_°C_per_s": "1.9e+12", "log10_rate_constant_per_s": {"rev-vdW-DF2": [5.5, 6.7, 7.6], "r²SCAN+rVV10": [6.0, 7.1, 7.9], "optB88-vdW": [5.2, 6.5, 7.4], "RPBE": [1.2, 3.2, 4.6], "range": [4.8, 3.9, 3.3], "range_without_RPBE": [0.8, 0.6, 0.5]}}, "backward": {"rev-vdW-DF2_zero_point_change_to_the_top_eV": -0.03, "rev-vdW-DF2_prefactor_over_the_top_at_300_°C_per_s": "1.5e+12", "log10_rate_constant_per_s": {"rev-vdW-DF2": [4.8, 6.1, 7.0], "r²SCAN+rVV10": [5.1, 6.4, 7.2], "optB88-vdW": [4.6, 5.9, 6.9], "RPBE": [2.5, 4.2, 5.4], "range": [2.6, 2.2, 1.8], "range_without_RPBE": [0.5, 0.5, 0.3]}}}, "in_rev-vdW-DF2": {"apart": {"Ru(CH3NC(CH3)NCH2)*": "Ru to 5 Ru; C to 1 Ru; N to 1 Ru", "Ru*": "Ru to 5 Ru", "CH3NC(CH3)NCH2*": "C to 1 Ru; N to 1 Ru (×2)"}, "along_the_path": {"before": {"eV_against_the_top_on_the_structures_mesh": -0.66, "parting_Ru1–N11_Å": 2.05, "bonded": "Ru to 5 Ru; C to 1 Ru (×2); N to 2 Ru; N to 1 Ru"}, "top": {"eV_against_the_top_on_the_structures_mesh": 0.0, "parting_Ru1–N11_Å": 2.75, "bonded": "Ru to 5 Ru; C to 1 Ru; N to 1 Ru (×2)"}, "after": {"eV_against_the_top_on_the_structures_mesh": -0.08, "parting_Ru1–N11_Å": 3.23, "bonded": "Ru to 5 Ru; C to 1 Ru; N to 1 Ru; N to 2 Ru"}}, "at_the_top": {"bonds_to_the_slab_Å": {"Ru1–Ru(s)": [2.49, 2.52, 2.52, 2.55, 2.69], "C2–Ru(s)": [2.17], "N5–Ru(s)": [2.01], "N11–Ru(s)": [2.19]}, "own_bonds_Å": {"C2–N5": 1.44, "N5–C6": 1.32, "C6–C7": 1.5, "C6–N11": 1.37, "N11–C12": 1.47}, "bader_charge_e": -0.61, "bader_charges_e": {"Ru1": -0.01, "C2": 0.15, "N5": -1.15, "C6": 0.98, "C7": 0.02, "N11": -1.06, "C12": 0.3}, "work_function_eV": {"clean": 4.87, "with_it": 4.01}, "d_band_centre_of_the_bonded_atoms_when_clean_eV": -1.42, "largest_move_of_a_slab_atom_Å": 0.15, "wavenumbers_cm-1": "106i 77 101 114 121 130 136 158 192 212 226 287 306 369 445 495 526 555 640 807 923 980 1000 1022 1055 1094 1126 1133 1295 1350 1375 1390 1395 1405 1423 1433 1479 2686 2892 2919 2934 2968 2980 2991 3054", "structure_Å": "Ru1 0.00 0.00 0.58; C2 -4.28 2.67 1.97; H3 -5.23 2.77 2.52; H4 -3.48 3.26 2.44; N5 -3.94 1.29 1.74; C6 -2.96 0.58 2.26; C7 -2.34 0.96 3.58; H8 -2.79 1.87 3.97; H9 -1.25 1.11 3.47; H10 -2.48 0.16 4.32; N11 -2.52 -0.51 1.56; C12 -1.70 -1.48 2.30; H13 -0.66 -1.11 2.53; H14 -1.59 -2.40 1.70; H15 -2.15 -1.75 3.27; Ru(s) -0.31 1.37 -1.48; Ru(s) -0.01 -1.45 -1.47; Ru(s) -2.38 -0.31 -0.62; Ru(s) 1.88 1.52 -0.13; Ru(s) 2.17 -1.13 -0.13; Ru(s) -4.90 3.51 0.07; Ru(s) -4.73 0.84 -0.06"}}, "run_times": ["a search for a fragment's poses with the learned potential PET-MAD (95 atoms): 413 s on 16 vCPUs (AMD EPYC).", "a search for a step's saddles with the learned potential PET-MAD (95 atoms): 2,391 s on 16 vCPUs (Intel Xeon).", "rev-vdW-DF2 search for a saddle and its ends in our DFT code, with the learned potential PET-MAD choosing the steps (95 atoms): 1,299 s on 16 vCPUs (AMD EPYC).", "rev-vdW-DF2 relaxation of a slab in our DFT code (80 atoms): 45 s on 16 vCPUs (AMD EPYC).", "rev-vdW-DF2 single point on a slab in our DFT code, with a search for lower electronic states, 3 runs (80 to 95 atoms): 31 to 1,561 s each on 16 vCPUs (AMD EPYC, Intel Xeon).", "r²SCAN+rVV10 single point on a slab in our DFT code, with a search for lower electronic states, 2 runs (80 to 95 atoms): 170 to 478 s each on 16 vCPUs (AMD EPYC, Intel Xeon).", "optB88-vdW single point on a slab in our DFT code, with a search for lower electronic states, 2 runs (80 to 95 atoms): 45 to 194 s each on 16 vCPUs (AMD EPYC, Intel Xeon).", "RPBE single point on a slab in our DFT code, with a search for lower electronic states, 2 runs (80 to 95 atoms): 39 to 66 s each on 16 vCPUs (AMD EPYC).", "searches for saddles and their ends with a learned potential, and not DFT (95 atoms): 39 s on one shared H100.", "rev-vdW-DF2 force constants of an adsorbate by finite differences in our DFT code, 3 runs (95 atoms): 788 to 1,490 s each on 16 vCPUs (AMD EPYC, Intel Xeon)."]}